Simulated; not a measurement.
{"material": "amorphous SiO₂/largely crystalline HfO₂ with an oxide layer of 50% P and 50% Zr", "family": "dipole layers between amorphous silica and largely crystalline hafnia", "design": {"dopant": "Zr", "codopant": "P", "share": 50}, "added_cations_1e14_per_cm2": {"P": 3.63, "Zr": 3.63}, "method": "Learned potentials made this structure. NEP89 quenched the two films, and PET-MAD relaxed them, and then, with every mass set to 25 u, melted the middle of the stack at 5000 K, held it at 3200 K for 4.5 ps, cooled it to 1400 K in 9 ps and then to 100 K, and relaxed it. r²SCAN at 500 eV (PAW, Γ point, dipole correction) then relaxed it for up to 12 steps, towards 0.12 eV/Å. Atoms tagged 0 stayed where the potentials put them, and those tagged 2 moved as one body. The undoped stacks' and crystalline oxides' values were calculated beforehand in the DFT code, with the same PAW files. A threshold shift is the vacuum step of a blank, which is the same stack with a layer of HfO₂, less this stack's. In trials with P alone, no chain of bonds joined the silica to the hafnia in 3 of 16 cells. The shift of such a cell is that of two separate faces with the oxide between them, and not of a bonded gate stack.", "check_against_measurements": "This method missed its check: for six elements, differences between mean shifts were 0.32 V off, where 0.25 was allowed and predicting no change gives 0.44. That supports a large change's direction, and not its size. The other quantities are unchecked. No measured shift was compared for P. No measured shift was compared for Zr.", "limits": "There is no silicon channel, gate metal or fixed charge, and the layer was put at the interface by hand. The potentials have no explicit long-range electrostatics. PET-MAD's energies favour large dipoles more than r²SCAN's do, so it probably exaggerates differences between layers. The slab's free faces can set its gap. The melt's height is fixed by an assumed volume for each oxide, which the added thickness mostly repeats.", "note": "This is one small glass. Its step scatters from glass to glass by 0.6 to 1.2 V, depending on the layer, so only the mean of many is a prediction. A state's shares are as the DFT code divides it among the atoms, and another division would give other shares.", "zero_of_the_shifts": "The blank only adds HfO₂ to HfO₂, which should shift nothing, yet its vacuum step lies 0.26 ± 0.05 V from that of the stack with no layer, for an unknown cause. So the zero of these shifts is unsure by about that much, and those from the blank were mostly more negative than the measured ones.", "threshold_shift_of_all_cells_V": {"mean": -0.347, "standard_error": 0.082, "cells": 127, "mean_from_the_stack_with_no_layer": -0.082}, "r2SCAN": {"vacuum_step_hafnia_less_silica_eV": 1.935, "slab_gap_eV": 1.929, "highest_filled_state_shares": {"O": 0.95, "Si": 0.0, "Hf": 0.05, "Zr": 0.0, "P": 0.0}, "lowest_empty_state_shares": {"O": 0.63, "Si": 0.37, "Hf": 0.0, "Zr": 0.0, "P": 0.0}, "threshold_shift_V": -3.612, "largest_force_left_eV_per_angstrom": 0.108, "dopants": {"P": {"effective_coordination_number": 3.94, "oxygen_bond_angstrom": 1.536, "share_of_its_oxygens_on_Si": 0.06, "share_of_its_oxygens_on_Hf": 0.56}, "Zr": {"effective_coordination_number": 4.95, "oxygen_bond_angstrom": 2.078, "share_of_its_oxygens_on_Si": 0.11, "share_of_its_oxygens_on_Hf": 0.5}}, "Si_O_Si_bridges": 46, "oxygens_on_one_Si": 3, "O_O_bonds": 0}, "structure_from_the_learned_potentials": {"cell_angstrom": [10.5, 10.5, 30.0], "elements": "O O O O Si O O Si Si Si O O Si O O O O Si Si O O O O O Si Si O Si O O O O O Si Si Si O Si Si Si Si O O O O O O Si O O O O O O O O O O Si Si Si O O Si O O Si O O O Si O O O Hf O O Hf O O O Hf O O Hf O Hf Hf O O O O Hf Hf Hf O O O Hf Hf O O O O O O O Hf Hf Hf Hf O O Hf Hf O O O O Hf O O Hf Hf O Hf O Hf O O O Hf O O O O O O Hf O O O O O O O O Zr P O O O O O O Zr P O O O P O Zr Zr O O O P O O", "tags": "01001011111001110110111010011010100000000111001001101010000100000110111021211212122221222112111221122222221111111222111112112112121212122222121111111111111111111111111111", "positions_angstrom": [[6.782, 2.084, 7.549], [7.878, 8.854, 12.653], [2.41, 1.189, 8.346], [6.141, 0.869, 5.309], [10.044, 3.014, 13.792], [6.708, 7.78, 6.577], [6.977, 8.729, 10.215], [10.399, 0.795, 11.551], [0.928, 4.991, 9.418], [6.517, 8.863, 11.794], [2.847, 4.09, 12.227], [4.824, 8.987, 5.43], [7.979, 6.825, 6.995], [4.874, 2.241, 12.035], [4.677, 6.183, 9.861], [1.206, 5.834, 10.778], [10.348, 5.186, 8.231], [2.4, 0.395, 9.786], [8.049, 7.542, 9.867], [9.706, 1.882, 7.951], [1.366, 1.001, 10.872], [5.626, 7.505, 12.027], [7.253, 6.186, 10.369], [5.014, 4.557, 7.746], [5.166, 0.913, 11.143], [10.426, 5.354, 6.615], [1.465, 5.712, 6.163], [1.347, 4.376, 11.686], [2.103, 9.343, 9.388], [2.702, 5.34, 8.441], [1.036, 3.581, 10.188], [10.083, 3.88, 6.059], [2.982, 9.789, 17.12], [9.359, 0.531, 8.786], [7.016, 2.098, 5.936], [4.957, 0.007, 6.037], [5.346, 5.989, 5.487], [6.513, 0.741, 8.406], [1.21, 9.049, 8.069], [5.143, 7.518, 6.097], [9.977, 2.309, 6.405], [9.365, 7.746, 10.79], [10.366, 9.795, 12.118], [0.272, 4.172, 12.813], [9.336, 6.486, 6.12], [7.905, 10.429, 8.424], [3.812, 0.39, 10.492], [2.366, 6.455, 7.314], [0.948, 1.643, 6.07], [5.742, 10.234, 12.076], [6.153, 1.222, 9.903], [7.331, 5.355, 7.185], [6.366, 5.606, 14.62], [8.602, 1.874, 5.596], [3.996, 3.625, 10.001], [1.222, 7.476, 7.859], [6.362, 3.542, 5.536], [3.753, 7.246, 6.96], [2.174, 0.802, 6.75], [5.778, 6.185, 11.093], [5.979, 4.816, 6.465], [10.334, 9.829, 8.344], [5.356, 10.391, 7.635], [4.13, 4.898, 9.062], [1.809, 9.721, 6.722], [2.072, 4.732, 17.571], [4.303, 3.683, 11.627], [3.577, 0.885, 5.929], [9.336, 0.901, 10.336], [8.65, 3.631, 14.317], [9.412, 8.521, 12.235], [8.545, 7.534, 8.315], [7.679, 5.57, 22.865], [9.598, 4.887, 17.225], [2.427, 6.689, 23.161], [2.536, 2.111, 17.074], [9.633, 7.929, 17.81], [9.429, 1.437, 23.162], [4.272, 6.744, 19.029], [7.677, 8.096, 22.672], [2.398, 1.611, 20.786], [4.177, 4.105, 24.261], [4.169, 2.848, 22.678], [5.928, 8.061, 24.624], [2.427, 1.44, 23.163], [9.238, 6.971, 20.873], [5.929, 6.687, 23.156], [4.177, 9.354, 24.259], [2.43, 5.255, 24.691], [9.023, 6.397, 15.191], [8.032, 4.588, 19.519], [0.674, 8.095, 22.675], [7.587, 8.125, 20.561], [2.526, 5.61, 19.451], [5.771, 0.111, 19.489], [5.931, 5.253, 24.685], [0.676, 2.846, 22.68], [7.663, 9.675, 19.229], [4.4, 2.689, 17.039], [5.929, 1.438, 23.161], [9.428, 2.81, 24.633], [2.425, 8.062, 24.631], [5.928, 0.002, 24.688], [2.429, 0.004, 24.689], [4.177, 0.323, 22.869], [7.677, 2.845, 22.677], [6.71, 2.787, 16.557], [0.765, 3.029, 20.582], [7.62, 2.935, 20.529], [2.3, 0.767, 18.717], [4.169, 8.101, 20.584], [3.902, 4.315, 15.857], [6.257, 5.358, 17.191], [0.678, 9.351, 24.26], [7.678, 9.35, 24.258], [9.429, 0.0, 24.689], [5.886, 4.103, 20.75], [2.605, 6.894, 21.044], [5.978, 6.816, 20.978], [7.966, 8.927, 17.272], [9.426, 2.132, 20.986], [7.678, 0.321, 22.871], [4.238, 2.937, 20.497], [6.049, 5.513, 19.222], [9.427, 8.059, 24.627], [9.56, 6.115, 18.951], [2.625, 4.124, 20.791], [7.68, 4.104, 24.258], [5.863, 9.296, 20.944], [9.427, 5.253, 24.687], [1.191, 6.956, 18.718], [0.678, 4.102, 24.264], [0.816, 10.035, 18.409], [5.927, 2.813, 24.629], [7.491, 7.042, 18.849], [0.678, 0.319, 22.87], [0.68, 5.568, 22.871], [2.427, 2.812, 24.634], [9.43, 6.686, 23.158], [4.169, 8.098, 22.675], [5.934, 1.579, 21.005], [4.177, 5.572, 22.87], [0.412, 4.826, 19.816], [0.809, 2.281, 18.753], [4.354, 4.116, 18.743], [4.684, 0.834, 16.074], [6.807, 7.778, 16.304], [5.321, 6.662, 15.867], [2.608, 5.155, 16.152], [3.649, 9.812, 19.742], [0.702, 7.7, 15.552], [0.342, 2.477, 15.071], [7.187, 1.789, 18.772], [9.954, 1.807, 12.688], [4.581, 8.795, 15.465], [7.844, 4.827, 15.714], [9.802, 7.672, 14.946], [5.442, 9.626, 17.686], [3.124, 6.598, 16.209], [9.104, 2.363, 17.228], [7.706, 1.822, 17.264], [9.06, 8.926, 15.383], [1.169, 8.399, 17.423], [0.461, 3.314, 16.894], [1.444, 4.772, 15.297], [5.418, 4.825, 11.898], [10.068, 7.616, 13.386], [4.431, 9.874, 16.508], [4.398, 1.604, 18.841], [7.662, 0.411, 16.72]]}, "structure_after_r2SCAN": {"cell_angstrom": [10.5, 10.5, 30.0], "elements": "O O O O Si O O Si Si Si O O Si O O O O Si Si O O O O O Si Si O Si O O O O O Si Si Si O Si Si Si Si O O O O O O Si O O O O O O O O O O Si Si Si O O Si O O Si O O O Si O O O Hf O O Hf O O O Hf O O Hf O Hf Hf O O O O Hf Hf Hf O O O Hf Hf O O O O O O O Hf Hf Hf Hf O O Hf Hf O O O O Hf O O Hf Hf O Hf O Hf O O O Hf O O O O O O Hf O O O O O O O O Zr P O O O O O O Zr P O O O P O Zr Zr O O O P O O", "tags": "01001011111001110110111010011010100000000111001001101010000100000110111021211212122221222112111221122222221111111222111112112112121212122222121111111111111111111111111111", "positions_angstrom": [[6.782, 2.084, 7.549], [8.032, 8.696, 12.673], [2.41, 1.189, 8.346], [6.141, 0.869, 5.309], [10.301, 2.805, 13.85], [6.708, 7.78, 6.577], [7.085, 8.718, 10.262], [10.463, 0.721, 11.518], [0.906, 4.966, 9.442], [6.645, 8.8, 11.855], [2.933, 4.086, 12.168], [4.824, 8.987, 5.43], [7.979, 6.825, 6.995], [4.896, 2.182, 12.016], [4.664, 6.18, 9.872], [1.206, 5.792, 10.798], [10.348, 5.186, 8.231], [2.46, 0.366, 9.785], [8.086, 7.495, 9.874], [9.706, 1.882, 7.951], [1.428, 0.977, 10.847], [5.716, 7.459, 12.024], [7.244, 6.145, 10.278], [5.014, 4.557, 7.746], [5.221, 0.841, 11.166], [10.426, 5.354, 6.615], [1.465, 5.712, 6.163], [1.415, 4.321, 11.688], [2.142, 9.328, 9.354], [2.702, 5.34, 8.441], [1.079, 3.544, 10.156], [10.083, 3.88, 6.059], [3.696, 9.195, 17.01], [9.359, 0.531, 8.786], [7.016, 2.098, 5.936], [4.957, 0.007, 6.037], [5.346, 5.989, 5.487], [6.513, 0.741, 8.406], [1.21, 9.049, 8.069], [5.143, 7.518, 6.097], [9.977, 2.309, 6.405], [9.43, 7.594, 10.749], [10.436, 9.685, 11.939], [0.396, 4.012, 12.822], [9.336, 6.486, 6.12], [7.905, 10.429, 8.424], [3.88, 0.302, 10.483], [2.366, 6.455, 7.314], [0.948, 1.643, 6.07], [5.862, 10.185, 12.086], [6.165, 1.203, 9.9], [7.331, 5.355, 7.185], [6.739, 5.23, 14.567], [8.602, 1.874, 5.596], [4.051, 3.59, 9.959], [1.222, 7.476, 7.859], [6.362, 3.542, 5.536], [3.753, 7.246, 6.96], [2.174, 0.802, 6.75], [5.812, 6.153, 11.076], [5.979, 4.816, 6.465], [10.334, 9.829, 8.344], [5.356, 10.391, 7.635], [4.13, 4.898, 9.062], [1.809, 9.721, 6.722], [2.603, 4.19, 17.498], [4.372, 3.636, 11.592], [3.577, 0.885, 5.929], [9.378, 0.921, 10.322], [8.942, 3.362, 14.455], [9.562, 8.378, 12.192], [8.545, 7.534, 8.315], [8.349, 5.008, 22.788], [10.162, 4.455, 17.126], [3.097, 6.127, 23.084], [3.196, 1.573, 16.942], [10.287, 7.396, 17.628], [10.099, 0.876, 23.086], [4.946, 6.207, 18.932], [8.347, 7.534, 22.596], [3.061, 1.05, 20.642], [4.847, 3.543, 24.184], [4.839, 2.287, 22.601], [6.598, 7.5, 24.547], [3.097, 0.878, 23.086], [9.921, 6.446, 20.792], [6.599, 6.126, 23.079], [4.846, 8.792, 24.182], [3.1, 4.693, 24.614], [9.81, 6.011, 14.943], [8.702, 4.049, 19.488], [1.344, 7.534, 22.598], [8.251, 7.586, 20.509], [3.171, 5.045, 19.4], [6.434, -0.436, 19.419], [6.6, 4.692, 24.608], [1.345, 2.284, 22.603], [8.325, 9.107, 19.16], [5.035, 2.228, 16.972], [6.598, 0.876, 23.084], [10.098, 2.248, 24.556], [3.095, 7.5, 24.554], [6.597, -0.56, 24.611], [3.098, -0.558, 24.612], [4.847, -0.239, 22.792], [8.347, 2.284, 22.6], [7.173, 2.134, 16.614], [1.419, 2.436, 20.488], [8.282, 2.386, 20.474], [2.984, 0.218, 18.58], [4.842, 7.555, 20.506], [4.497, 4.012, 15.857], [6.825, 4.748, 17.163], [1.347, 8.789, 24.183], [8.348, 8.788, 24.181], [10.098, -0.561, 24.613], [6.522, 3.539, 20.651], [3.276, 6.344, 20.948], [6.64, 6.269, 20.902], [8.554, 8.341, 17.216], [10.088, 1.568, 20.902], [8.348, -0.241, 22.794], [4.868, 2.373, 20.427], [6.718, 4.966, 19.188], [10.097, 7.497, 24.55], [10.241, 5.611, 18.921], [3.25, 3.566, 20.745], [8.349, 3.542, 24.181], [6.53, 8.746, 20.873], [10.097, 4.691, 24.61], [1.811, 6.401, 18.645], [1.348, 3.54, 24.187], [1.558, 9.411, 18.344], [6.597, 2.251, 24.552], [8.167, 6.494, 18.791], [1.348, -0.243, 22.793], [1.35, 5.006, 22.794], [3.096, 2.251, 24.558], [10.1, 6.125, 23.081], [4.839, 7.536, 22.598], [6.572, 1.019, 20.932], [4.847, 5.01, 22.793], [1.055, 4.228, 19.693], [1.439, 1.702, 18.629], [4.898, 3.591, 18.694], [5.336, 0.272, 15.957], [7.6, 6.929, 16.262], [5.788, 6.161, 15.914], [3.129, 4.727, 16.128], [4.367, 9.272, 19.623], [1.312, 7.549, 15.266], [0.763, 2.196, 14.964], [7.871, 1.202, 18.775], [10.056, 1.658, 12.706], [5.328, 8.231, 15.368], [8.41, 4.787, 15.76], [10.385, 7.399, 14.769], [6.176, 9.024, 17.557], [3.54, 6.212, 16.303], [9.642, 1.904, 17.16], [8.28, 1.27, 17.239], [9.519, 8.528, 15.281], [1.851, 7.814, 17.291], [0.968, 2.836, 16.876], [2.037, 4.398, 15.179], [5.502, 4.763, 11.838], [10.443, 7.486, 13.176], [5.134, 9.334, 16.409], [5.075, 1.075, 18.716], [8.329, -0.142, 16.702]]}, "run_times": ["melt and quench of 2 cells with the learned potential PET-MAD, 64 runs (170 atoms): 2,089 to 5,265 s each on 4 vCPUs (AMD EPYC, Intel Xeon).", "r²SCAN relaxation, 128 runs (170 atoms): 126 to 1,198 s each on 16 vCPUs (AMD EPYC, Intel Xeon).", "HSE06 single point, 4 runs (170 atoms): 763 to 935 s each on 16 vCPUs (Intel Xeon)."]}